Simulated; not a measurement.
{"material": "amorphous Ga₀.₇Al₀.₃O₁.₅ on Si", "family": "amorphous insulators on silicon, germanium and other cubic channels", "design": {"channel": "Si", "host": "Ga", "guest": "Al", "share": 0.3, "nitrogen": 0}, "what": "one cell of amorphous Ga₀.₇Al₀.₃O₁.₅", "formula": "Al15Ga35O75", "method": "Quenched from the melt with the learned potential PET-MAD, which also gave the vibrations, and relaxed with its cell in r²SCAN (our DFT code). The gap with vibrations is from one snapshot, so its difference from the gap at rest is noisy. A gap is at Γ. It passes over one filled level for every 20 anions, and up to as many empty ones that are spread over fewer than ten atoms. The optical permittivity is from r²SCAN in VASP.", "check_against_measurements": {"summary": "This method failed its check, against internal photoemission from one group on 12 channels and photoemission from seven groups on silicon. Between channels, a change in the insulator's conduction edge over the channel's valence edge was 0.68 eV off (root mean square), where 0.5 was allowed and predicting no change gives 0.70. A change of insulator was 0.69 eV off for electrons, against 0.64, and 0.87 for holes, against 0.92. Without silica, both were about twice as far off as predicting no change. Against internal photoemission, the conduction edges of insulators other than silica lay 0.5 eV too low on silicon, on average, and 0.5 eV too high on germanium. Barriers for holes were 0.7 eV too high on average, and Al₂O₃'s and HfO₂'s on silicon 0.9 to 2.3 eV too high. Nine of the alloy channels weren't compared, SiGe among them. The channel's gap, which the barrier for electrons subtracts, is unchecked, as are the density, the permittivity and the bonds.", "properties": {}}, "caveats": ["By our own rule, a cell is partly crystallised if its cations' strongest Bragg peak is over half a perfect crystal's. Glassy ones have 0.15 to 0.4 of it, and some lie between.", "The hybrid's gaps of these glasses can miss those of real films by about 2 eV either way. Silica's is 9.9 eV against a measured 8.9 (Afanas'ev and Stesmans, 2000)."], "quench_ps": 14.1, "partly_crystallised": false, "density_g_cm3": 4.429, "optical_permittivity_zz": 3.206, "gap_ev": {"r2scan": 2.966, "hse06": 4.113, "dielectric_dependent_pbe0": 5.484, "dielectric_dependent_pbe0_with_vibrations": 5.284}, "cations": {"Al": {"anions_around": 4.6, "median_bond_angstrom": 1.809}, "Ga": {"anions_around": 4.429, "median_bond_angstrom": 1.884}}, "largest_force_left_ev_angstrom": 0.04, "structure_from_learned_potential": {"lattice_angstrom": [[11.52, 0.0, 0.0], [0.0, 11.52, 0.0], [0.0, 0.0, 11.52]], "sites_fractional": [["Ga", 0.7044, 0.1538, 0.2764], ["O", 0.5525, 0.1592, 0.3284], ["O", 0.9515, 0.7773, 0.2897], ["O", 0.3095, 0.0403, 0.1588], ["O", 0.1105, 0.6011, 0.9449], ["O", 0.0553, 0.7094, 0.7702], ["O", 0.068, 0.0621, 0.1381], ["Ga", 0.5133, 0.1946, 0.4893], ["O", 0.0499, 0.8626, 0.953], ["O", 0.2702, 0.1778, 0.6887], ["O", 0.4421, 0.6495, 0.6669], ["O", 0.7416, 0.79, 0.0306], ["O", 0.2502, 0.7458, 0.0422], ["O", 0.1893, 0.5259, 0.7205], ["Ga", 0.9182, 0.999, 0.7713], ["O", 0.8779, 0.0261, 0.9317], ["Ga", 0.0015, 0.1323, 0.3813], ["Ga", 0.6151, 0.718, 0.9727], ["Ga", 0.7771, 0.5483, 0.1831], ["Ga", 0.188, 0.5369, 0.4474], ["O", 0.3401, 0.5223, 0.5133], ["Ga", 0.47, 0.4705, 0.5905], ["Ga", 0.7552, 0.501, 0.9142], ["Al", 0.5414, 0.2256, 0.9656], ["Ga", 0.2369, 0.3707, 0.6909], ["Ga", 0.3497, 0.6253, 0.0188], ["Ga", 0.2194, 0.4237, 0.1833], ["O", 0.2096, 0.1127, 0.9584], ["O", 0.4722, 0.1769, 0.0929], ["Al", 0.6151, 0.3949, 0.3519], ["Al", 0.8428, 0.7653, 0.1714], ["Ga", 0.6626, 0.9595, 0.4138], ["O", 0.9211, 0.4832, 0.9151], ["O", 0.2439, 0.7292, 0.6161], ["Ga", 0.087, 0.7343, 0.6159], ["Ga", 0.4186, 0.1328, 0.7298], ["Al", 0.3715, 0.4094, 0.8673], ["O", 0.6081, 0.4984, 0.6698], ["O", 0.3965, 0.3922, 0.7123], ["O", 0.7707, 0.0791, 0.4076], ["Ga", 0.8082, 0.1334, 0.5545], ["O", 0.3583, 0.5628, 0.8715], ["Al", 0.4007, 0.8661, 0.8489], ["O", 0.0874, 0.3917, 0.0896], ["Ga", 0.2149, 0.7142, 0.2418], ["O", 0.8975, 0.6349, 0.101], ["Al", 0.9201, 0.5449, 0.5457], ["O", 0.9019, 0.2467, 0.9976], ["O", 0.9496, 0.4769, 0.6816], ["O", 0.9258, 0.4126, 0.4691], ["Ga", 0.3637, 0.691, 0.5112], ["Ga", 0.5187, 0.4684, 0.0905], ["O", 0.4338, 0.9637, 0.7297], ["Al", 0.1953, 0.1285, 0.2042], ["Al", 0.1437, 0.7503, 0.9076], ["O", 0.0643, 0.0486, 0.8072], ["O", 0.596, 0.9013, 0.2883], ["O", 0.4293, 0.8365, 0.4856], ["O", 0.2776, 0.776, 0.8279], ["Ga", 0.0326, 0.5517, 0.0756], ["O", 0.4983, 0.3755, 0.9525], ["O", 0.7245, 0.5012, 0.3425], ["Ga", 0.1662, 0.1834, 0.8147], ["Ga", 0.6616, 0.3437, 0.6874], ["O", 0.2749, 0.2632, 0.19], ["O", 0.4297, 0.1574, 0.8851], ["O", 0.6882, 0.4864, 0.0632], ["O", 0.018, 0.2718, 0.7607], ["Ga", 0.5168, 0.8969, 0.6072], ["Al", 0.8616, 0.3697, 0.3402], ["O", 0.3724, 0.2281, 0.4135], ["O", 0.5492, 0.3661, 0.4853], ["O", 0.6729, 0.1724, 0.9307], ["O", 0.3765, 0.7777, 0.2229], ["O", 0.9636, 0.8312, 0.5769], ["Ga", 0.9204, 0.8491, 0.4245], ["O", 0.521, 0.3821, 0.2303], ["O", 0.9506, 0.2479, 0.2843], ["Al", 0.0203, 0.918, 0.2139], ["O", 0.5094, 0.6324, 0.0598], ["Ga", 0.492, 0.7934, 0.3315], ["O", 0.2486, 0.6752, 0.39], ["O", 0.162, 0.8611, 0.2097], ["Ga", 0.433, 0.2344, 0.241], ["O", 0.681, 0.6248, 0.8524], ["O", 0.8539, 0.8471, 0.79], ["O", 0.144, 0.581, 0.1927], ["Ga", 0.9811, 0.3219, 0.6031], ["O", 0.5706, 0.0272, 0.5281], ["Ga", 0.9617, 0.305, 0.1333], ["O", 0.385, 0.9394, 0.9817], ["O", 0.8056, 0.6404, 0.5311], ["Al", 0.2994, 0.6427, 0.7419], ["O", 0.5402, 0.2143, 0.6541], ["O", 0.2345, 0.3346, 0.8549], ["Ga", 0.0438, 0.5494, 0.8], ["O", 0.8133, 0.007, 0.6507], ["O", 0.6407, 0.7948, 0.6573], ["O", 0.786, 0.2755, 0.617], ["O", 0.7486, 0.367, 0.8255], ["O", 0.7339, 0.6936, 0.2507], ["O", 0.8869, 0.4326, 0.2026], ["O", 0.1914, 0.4133, 0.3458], ["O", 0.7305, 0.2948, 0.3411], ["Ga", 0.224, 0.2771, 0.4273], ["Al", 0.5834, 0.6654, 0.7345], ["O", 0.5194, 0.7699, 0.8543], ["Ga", 0.3085, 0.8831, 0.1214], ["Al", 0.7926, 0.1322, 0.0064], ["O", 0.9658, 0.1727, 0.5304], ["Al", 0.7973, 0.8391, 0.6369], ["O", 0.9844, 0.9804, 0.3528], ["O", 0.7649, 0.8501, 0.4752], ["O", 0.3459, 0.4853, 0.1007], ["Ga", 0.7031, 0.6539, 0.4087], ["O", 0.1576, 0.1492, 0.3536], ["O", 0.5431, 0.6584, 0.4069], ["Ga", 0.8707, 0.8597, 0.9558], ["Ga", 0.9062, 0.3307, 0.8568], ["Al", 0.3597, 0.0917, 0.0135], ["O", 0.0565, 0.6083, 0.5124], ["O", 0.1491, 0.3412, 0.5591], ["Ga", 0.072, 0.0215, 0.9748], ["O", 0.9058, 0.8917, 0.1159], ["O", 0.7743, 0.111, 0.1508]]}, "structure_after_r2scan": {"lattice_angstrom": [[11.364, 0.003, -0.212], [0.003, 11.653, -0.227], [-0.212, -0.227, 11.46]], "sites_fractional": [["Ga", 0.7004, 0.1534, 0.2763], ["O", 0.5482, 0.1581, 0.3306], ["O", 0.9593, 0.7819, 0.2873], ["O", 0.3136, 0.0429, 0.1606], ["O", 0.1061, 0.602, 0.9371], ["O", 0.0615, 0.7086, 0.7617], ["O", 0.0683, 0.0621, 0.1359], ["Ga", 0.5123, 0.1977, 0.4894], ["O", 0.0525, 0.8669, 0.945], ["O", 0.2677, 0.1767, 0.6905], ["O", 0.4449, 0.6424, 0.6662], ["O", 0.7402, 0.7921, 0.0316], ["O", 0.246, 0.7484, 0.0393], ["O", 0.2003, 0.5227, 0.7103], ["Ga", 0.9127, 0.9899, 0.7694], ["O", 0.868, 0.0193, 0.928], ["Ga", 0.0015, 0.1368, 0.3804], ["Ga", 0.6112, 0.7159, 0.9772], ["Ga", 0.7826, 0.5497, 0.1888], ["Ga", 0.1832, 0.5415, 0.4435], ["O", 0.3437, 0.5223, 0.4992], ["Ga", 0.47, 0.4749, 0.5918], ["Ga", 0.7494, 0.4949, 0.9241], ["Al", 0.5392, 0.2285, 0.9678], ["Ga", 0.2413, 0.3611, 0.6869], ["Ga", 0.3476, 0.6283, 0.0253], ["Ga", 0.2176, 0.428, 0.1804], ["O", 0.2103, 0.118, 0.9606], ["O", 0.4735, 0.183, 0.0954], ["Al", 0.619, 0.404, 0.3603], ["Al", 0.8453, 0.7646, 0.1672], ["Ga", 0.6572, 0.9582, 0.4107], ["O", 0.9134, 0.4718, 0.9365], ["O", 0.248, 0.7268, 0.6147], ["Ga", 0.0903, 0.739, 0.6101], ["Ga", 0.4198, 0.128, 0.7287], ["Al", 0.3739, 0.4158, 0.8658], ["O", 0.6158, 0.5025, 0.6694], ["O", 0.4016, 0.394, 0.7106], ["O", 0.765, 0.0769, 0.4066], ["Ga", 0.8101, 0.1266, 0.5576], ["O", 0.3609, 0.5668, 0.8744], ["Al", 0.4043, 0.8672, 0.8485], ["O", 0.0867, 0.3875, 0.0836], ["Ga", 0.2071, 0.7168, 0.2386], ["O", 0.894, 0.6324, 0.0993], ["Al", 0.9179, 0.5459, 0.556], ["O", 0.9024, 0.2376, 0.0016], ["O", 0.9482, 0.4787, 0.6901], ["O", 0.9186, 0.4124, 0.4792], ["Ga", 0.3632, 0.6889, 0.5083], ["Ga", 0.5168, 0.4712, 0.0982], ["O", 0.4351, 0.9606, 0.729], ["Al", 0.1975, 0.1313, 0.2024], ["Al", 0.1447, 0.752, 0.904], ["O", 0.0564, 0.0542, 0.808], ["O", 0.5867, 0.8959, 0.2836], ["O", 0.4315, 0.8288, 0.4837], ["O", 0.2807, 0.7755, 0.8275], ["Ga", 0.0243, 0.5442, 0.0604], ["O", 0.4967, 0.376, 0.9563], ["O", 0.735, 0.5059, 0.3543], ["Ga", 0.164, 0.1867, 0.8168], ["Ga", 0.6618, 0.3457, 0.6814], ["O", 0.2727, 0.267, 0.1916], ["O", 0.4289, 0.1513, 0.886], ["O", 0.6846, 0.4813, 0.0727], ["O", 0.0165, 0.2755, 0.7657], ["Ga", 0.5219, 0.895, 0.6078], ["Al", 0.8603, 0.3736, 0.3422], ["O", 0.3722, 0.2441, 0.4155], ["O", 0.5602, 0.3663, 0.4935], ["O", 0.671, 0.1756, 0.9327], ["O", 0.372, 0.7708, 0.2211], ["O", 0.9691, 0.8374, 0.5723], ["Ga", 0.9232, 0.8587, 0.4199], ["O", 0.5177, 0.3897, 0.2392], ["O", 0.9494, 0.2513, 0.2864], ["Al", 0.0239, 0.9224, 0.2118], ["O", 0.5103, 0.6349, 0.0662], ["Ga", 0.4923, 0.7843, 0.33], ["O", 0.2389, 0.6779, 0.3882], ["O", 0.1666, 0.8666, 0.2127], ["Ga", 0.4329, 0.2428, 0.2438], ["O", 0.679, 0.619, 0.8613], ["O", 0.8548, 0.8375, 0.7833], ["O", 0.1408, 0.5824, 0.1817], ["Ga", 0.9735, 0.3195, 0.6078], ["O", 0.5682, 0.0221, 0.5281], ["Ga", 0.9633, 0.3072, 0.1371], ["O", 0.3861, 0.9389, 0.9843], ["O", 0.8102, 0.6542, 0.5524], ["Al", 0.3049, 0.6427, 0.7412], ["O", 0.5382, 0.2122, 0.6539], ["O", 0.2375, 0.339, 0.8519], ["Ga", 0.06, 0.5505, 0.7873], ["O", 0.8107, 0.9997, 0.6445], ["O", 0.6416, 0.7874, 0.653], ["O", 0.7884, 0.2713, 0.6181], ["O", 0.7443, 0.3642, 0.8264], ["O", 0.7414, 0.6943, 0.2536], ["O", 0.8929, 0.4359, 0.2096], ["O", 0.179, 0.4166, 0.3411], ["O", 0.7278, 0.2987, 0.334], ["Ga", 0.2196, 0.2855, 0.422], ["Al", 0.59, 0.6631, 0.7351], ["O", 0.5244, 0.7718, 0.8525], ["Ga", 0.3104, 0.8846, 0.1244], ["Al", 0.7899, 0.1271, 0.0085], ["O", 0.9663, 0.1706, 0.5312], ["Al", 0.8012, 0.8141, 0.627], ["O", 0.9821, 0.9865, 0.3492], ["O", 0.7628, 0.8417, 0.4634], ["O", 0.345, 0.4899, 0.1032], ["Ga", 0.7114, 0.6657, 0.4122], ["O", 0.1585, 0.1516, 0.3511], ["O", 0.5498, 0.6535, 0.4013], ["Ga", 0.8668, 0.8577, 0.9519], ["Ga", 0.9029, 0.3251, 0.8659], ["Al", 0.3624, 0.0906, 0.0153], ["O", 0.0517, 0.6061, 0.5136], ["O", 0.144, 0.3374, 0.557], ["Ga", 0.0733, 0.0238, 0.9717], ["O", 0.9111, 0.8866, 0.1111], ["O", 0.7685, 0.1025, 0.1515]]}, "run_times": ["r²SCAN and HSE06 on the channel's crystal in our DFT code (8 atoms): 26 s on 16 vCPUs (Intel Xeon).", "melt, quench and vibrations of the glass with PET-MAD, 6 runs (125 atoms): 1,262 to 3,240 s each on 4 vCPUs (AMD EPYC, Intel Xeon).", "r²SCAN relaxation of the glass in our DFT code, 6 runs (125 atoms): 113 to 561 s each on 16 vCPUs (AMD EPYC, Intel Xeon).", "levels of the glass in our DFT code, once with HSE06 and twice with dielectric-dependent PBE0, 6 runs (125 atoms): 274 to 1,217 s each on 16 vCPUs (AMD EPYC, Intel Xeon).", "melt and quench of the insulator on the channel with PET-MAD, 10 runs (239 atoms): 563 to 1,585 s each on 16 vCPUs (AMD EPYC, Intel Xeon).", "r²SCAN relaxation of the stack in our DFT code, 10 runs (239 atoms): 117 to 269 s each on 16 vCPUs (AMD EPYC, Intel Xeon)."]}